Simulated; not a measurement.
{"formula": "Sr10(PO4)6S", "space_group": "P-3", "property": "vacancy", "of": {"defect": "P vacancy", "charge": 0}, "method": {"name": "r²SCAN supercell, relaxed in a fixed cell", "program": "dft", "known_error": "In 25 pure metals the vacancy's energy was 0.3 eV from the measured one on average and up to 1.1 eV off, and five vacancies other than O's in compounds with a gap were 0.2 to 1.1 eV too low; no alloy or metallic compound was checked, and of magnetic compounds only two oxides, whose O vacancies were 0.3 and 0.9 eV too high."}, "notes": ["It is in a supercell of 123 atoms that repeats every 12.2 Å.", "In the compound the chemical potential of P is at most its element's, and wherever it is lower, the vacancy costs less by as much.", "Only the neutral defect was calculated, though in a crystal with a gap a charged one may cost less.", "The remaining notes are on the crystal's structure and ground state.", "The gap in r²SCAN is typically 20 to 30% too narrow, by our tests."], "values": {"formation_energy_with_its_atom_put_in_its_element_eV": 13.17, "the_same_with_no_atom_moved_eV": 17.55, "element_as": "black P (space group Cmce; measured enthalpies usually start from red P or else from white P, which lies higher)", "change_of_net_moment_muB": 1.0}, "structure": {"cell": {"a": 9.825, "c": 7.216}, "sites": [["Sr", "2d", "1/3", "2/3", 0.0192], ["Sr", "2d", "1/3", "2/3", 0.5212], ["Sr", "6g", 0.0133, 0.2584, 0.7583], ["P", "6g", 0.0299, 0.3993, 0.2527], ["O", "6g", 0.0661, 0.312, 0.4056], ["O", "6g", 0.0999, 0.3813, 0.0694], ["O", "6g", 0.1135, 0.5778, 0.2936], ["O", "6g", 0.1495, 0.6697, 0.7613], ["S", "1a", 0, 0, 0]], "relaxed_in": "r²SCAN", "starting_structure": "a measured one from the Crystallography Open Database"}, "ground_state": {"method": "r²SCAN", "program": "dft", "energy_above_hull_meV_per_atom": 0, "magnetic_order": "none"}, "notes_on_the_results": {"notes": ["Relaxing moves the nearest atoms: 4 O by between 1.14 Å inwards and 2.18 Å outwards. The distances that shorten by 0.4 Å or more, to under 3.6 Å, are 1 O–Sr from 3.25 to 2.77 Å, 1 O–Sr from 5.04 to 2.81 Å, 2 O–O from 2.51 to 1.45 Å, 1 O–Sr from 4.39 to 3.46 Å, 1 O–Sr from 5.40 to 3.59 Å, 1 O–Sr from 4.09 to 3.59 Å and 2 more, which may include new bonds.", "The crystal's gap in r²SCAN is 3.89 eV, and the vacancy leaves 2.0 electrons in it, about 0.5 eV above the valence band, and 1.0 empty states in it, about 1.3 eV above the valence band.", "A learned potential (PET-OMat) gave DFT its first guess, and found no other low minimum by pushing the atoms around this vacancy. From the undistorted crystal, DFT reached the same energy. Ten further starting structures for DFT had a new bond or two between the vacancy's anions, or one anion moved into the empty site. Those gave no clearly lower form. Also relaxed: the same site from a starting structure with bonded anions, 0.11 eV higher (its largest move is O's 1.40 Å, its shortest new contact is O–O at 1.36 Å and its highest filled level lies about 0.8 eV above the valence band); the same site from a starting structure with an anion in the empty site, 0.19 eV higher (its largest move is O's 1.37 Å and its shortest new contact is O–O at 1.42 Å); the same site from a starting structure with an anion in the empty site, 0.32 eV higher (its largest move is O's 1.44 Å and its shortest new contact is O–O at 1.41 Å); the same site from a starting structure with an anion in the empty site, 0.48 eV higher; the same site from a starting structure with an anion in the empty site, 0.59 eV higher."]}, "run_times": {"this_property": ["The learned potential PET-OMat, relaxations of a supercell with a vacancy (122 atoms, 1 defect position): 3.9 min on 16 vCPUs (AMD EPYC).", "r²SCAN relaxation in a fixed cell, 25 runs (4 k-points): from 72 s (122 atoms, 8 steps) to 8.8 min (122 atoms, spin-polarised, 16 steps) on 16 vCPUs (Intel Xeon), summing to 73 min.", "r²SCAN single point, 28 runs: from 24 s (41 atoms, 81 k-points) to 14 min (122 atoms, 3×3×3 k-mesh, spin-polarised) on 16 vCPUs, summing to 57 min.", "r²SCAN single point (41 atoms, 12 k-points): 14 s on 4 vCPUs (AMD EPYC).", "Together these used 36 vCPU-hours.", "Its runs, timed or not, include those on the perfect crystal, but not any shared ones behind its element's energy."]}}